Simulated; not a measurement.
{"property": "capture of carriers at a defect's level", "host": "α-quartz SiO₂", "formula": "SiO2", "space_group": "P3_221", "defect": "Re on a site of Si", "symbol": "Re_Si", "level": "(-1/-2)", "method": "Every value is calculated by DFT, and not measured, in our plane-wave PAW DFT code. Each is under its method's name: the screened hybrid HSE06; DD-r²SCAN, which is r²SCAN with a share of 1/ε∞ = 0.417 of unscreened exact exchange; the middle-range hybrid HISS; or plain r²SCAN, whose gap is too narrow. The cell has 144 sites, on r²SCAN's lattice, with one mean-value k-point and smooth cutoffs centred on 510 eV (HSE06 and HISS) and 540 eV (DD-r²SCAN and r²SCAN). Each charge's start came from a search of many sites, shapes and spins in r²SCAN and HSE06. HSE06 relaxed those starts. To find two states that a downhill path joins, one charge's structure is then given the other charge and relaxed. Each method relaxed both states at those spins, and followed each along the line through the minima, with closed shells kept unpolarised. Lower electronic states were searched for at both minima's structures, and not at the other points. The points take a looser SCF tolerance than the default, which moved a test's energy by under 0.2 meV. Where the carrier leaves its orbital on the defect, the difference of the two curves is extended as a straight line. Levels have Kumagai and Oba's correction (Phys. Rev. B 89, 195205), and count from that method's own band edges. The ions beyond the cell are added, as a second vibration that a point charge displaces, to the relaxation energies, Huang–Rhys factors, light, barriers and cross-sections. Cross-sections follow Alkauskas, Yan and Van de Walle (Phys. Rev. B 90, 075202), on each method's anharmonic curves. All take HSE06's electron–phonon coupling with the bands within 26 meV of the edge, uncorrected for the cell's charge, and a point charge's Sommerfeld factor at HSE06's harmonic mean mass. That analysis is by our own code. There is no spin–orbit coupling, dispersion term, vibrational entropy or narrowing of the gap by vibrations.", "lab_check": {"result": "This kind missed most of the marks that were set before it was compared with measurements. Only its levels passed. The figures are HSE06's, mostly for Si, Ge and GaN, and no gate oxide or silicon nitride was checked.", "levels": "Passed in HSE06 and DD-r²SCAN, and missed in the other two. 55 of 57 were found, and missed by 0.13 eV on average (10% of the gap), and by up to 0.67. DD-r²SCAN's missed by 0.13, HISS's by 0.18 and r²SCAN's by 0.28. Differences within a host missed by 0.14 eV, which is 90% of their mean size, though those over 0.2 eV had the right sign in 93% of pairs. The only three in oxides (Ga₂O₃ and ZnO) were all about 0.4 eV too shallow (34 to 71% of their depth). HSE06's gaps of GaN and AlN are 8% too narrow, and the other hybrids' 5 to 16% too wide. Oxides' gaps may be further off.", "relaxation_energies": "Missed. 20 were too large by 0.17 eV on average (53% of the measured mean), as an offset and not a factor, and the other hybrids' were larger still. In GaN about 0.07 eV of that comes from how the measured ones are defined. Changes within a host were good to 28%, and those over 0.1 eV had the right sign in 96% of pairs. Ten phonon energies were 37% too low, largely as they leave out the ions beyond the cell.", "light": "Missed. All 16 energies were too low, by 0.45 eV on average (17%; DD-r²SCAN's missed by 12% and HISS's by 11%) and by up to 1.3 in ZnO, though changes over 0.2 eV within a host all had the right sign. Ten widths in GaN were within 11% on average, but their order was unreliable.", "cross_sections": "Missed badly. 30 of 44 got a value. The 16 that release under three times their relaxation energy were off by a median factor of 10, and by up to 10⁵. The other 14 were off by a median factor of about 6,000, and by up to 10¹⁰ or more, nearly all too low, as were all 7 at attractive centres.", "barriers": "Missed. The cross-sections' own had a value for only 11, which missed by 0.02 eV on average, or as much as their size. Of the 16 classical barriers on the curves, 8 were under 0.1 eV, and the rest were 0.12 to 2.3 eV. So a high barrier or a small cross-section here doesn't show that the real capture is slow."}, "known_error": "A random sample, of 69 levels of 25 defects, was repeated in HSE06 in a cell about twice as large, at one k-point. In gaps over 2 eV the levels moved by 0.3% of the gap on average, the relaxation energies by 1.5% of their mean and the barriers by 5% of theirs. In narrower gaps those were 1.3%, 7% and 27%, the last mostly in a few cases. Cross-sections typically moved under twofold, but at worst by over 10⁵ (in Ge). By the later, fuller set of those repeats, about one in nine distances between the minima, and one in seven Huang–Rhys factors, moved by 10% or more. Searching 26 crossings in all coordinates changed their barriers by about 20% of their mean, and lowered 5 by over 0.1 eV. In a small cell, VASP's HSE06 repeated 172 sums of the two relaxation energies to 0.3% of their mean in the wider gaps, and to 0.5% in the narrower. In one more it ended in another electronic state, and was 55% higher. A barrier that rests on an extended curve is rough. Searching 47 defects again, with three times the random moves, found a state that was over 0.1 eV lower at 5 of their 154 stable charges (3%), all in oxides.", "definitions": "Q is the mass-weighted distance along the straight line from the higher charge's minimum (x = 0) to the lower's (x = 1). A charge's relaxation energy is its energy at the other's structure above its own minimum. Its phonon energy is from the cell's curvature along Q about that minimum, and its Huang–Rhys factor counts the phonons in its relaxation. A barrier on the curves is the least classical energy at which the two states meet, with the carrier at its band's edge. Tunnelling or a crossing off the line can make a real activation energy far lower, and a repulsive centre's field adds to it. Marcus's is (released − λ)²/4λ, for the mean relaxation energy λ, where the two are within twofold. A capture is inverted if it releases more than the final charge's relaxation energy. Light's energies are vertical ones, between the level and that band's edge. They're given where they lie in the gap and both charges keep the carrier on the defect, and don't show that it glows. A width is at half height, for a Gaussian. It takes one vibration along the line for all those in the cell, and so is narrower than they would give wherever soft and stiff ones both take part. A cross-section is for direct capture by many phonons alone, into one final structure, and is the coefficient over √(3kT/m), with the density-of-states mass. It leaves out capture through excited or hydrogen-like states, other vibrations, Auger capture and light, so a real one can be far larger. The carrier is taken to be in its band, though many oxides trap holes by themselves. A host's atom between the sites, with an empty site beside it, has sometimes just swung aside by about 1 Å, with its bonds whole. A small v is a vacancy.", "notes_with_values_in_HSE06_unless_they_name_another_method": ["Some of these results are doubtful; see the notes after them."], "band_gap_eV": {"HSE06": 7.82, "DD-r²SCAN": 10.58, "HISS": 8.97, "r²SCAN": 6.61}, "level_above_valence_band_eV": {"HSE06": 6.16, "DD-r²SCAN": 8.31, "HISS": 7.1, "r²SCAN": 5.19}, "distance_between_the_minima_u½Å": {"HSE06": 11.07, "DD-r²SCAN": 11.84, "HISS": 11.55, "r²SCAN": 10.81}, "longest_move_of_an_atom_Å": {"HSE06": 1.47, "DD-r²SCAN": 1.53, "HISS": 1.5, "r²SCAN": 1.46}, "part_of_each_relaxation_energy_from_ions_beyond_the_cell_eV": 0.33, "states": [{"charge": -1, "net_spin_μB": 4, "structure_in_HSE06": "One Re lies 0.42 Å from a 4-fold site of Si, with 4 O at 1.91 to 2.11 Å.", "relaxation_energy_eV": {"HSE06": 3.06, "DD-r²SCAN": 3.65, "HISS": 3.46, "r²SCAN": 2.77}, "phonon_energy_meV": {"HSE06": 35, "DD-r²SCAN": 36, "HISS": 36, "r²SCAN": 36}, "Huang_Rhys_factor": {"HSE06": 80.0, "DD-r²SCAN": 96.0, "HISS": 89.0, "r²SCAN": 71.0}}, {"charge": -2, "net_spin_μB": 3, "structure_in_HSE06": "One O lies between the sites, with 1 Si at 1.76 Å and 1 Re at 1.84 Å. One Re lies 0.71 Å from a 4-fold site of Si, with 4 O at 1.84 to 2.04 Å and 1 Si at 2.46 Å. Those two atoms are 1.84 Å apart.", "relaxation_is_a_rough_one_from_an_extended_curve_in": "r²SCAN", "relaxation_energy_eV": {"HSE06": 2.6, "DD-r²SCAN": 2.53, "HISS": 2.61, "r²SCAN": 2.66}, "phonon_energy_meV": {"HSE06": 42, "DD-r²SCAN": 44, "HISS": 43, "r²SCAN": 41}, "Huang_Rhys_factor": {"HSE06": 56.0, "DD-r²SCAN": 53.0, "HISS": 55.0, "r²SCAN": 59.0}}], "electron_capture": {"reaction": "Re_Si(-1) + e⁻ → Re_Si(-2)", "centre": "repulsive", "energy_released_eV": {"HSE06": 1.66, "DD-r²SCAN": 2.27, "HISS": 1.87, "r²SCAN": 1.42}, "barrier_rests_on_an_extended_curve_in": "HISS", "barrier_on_the_curves_eV": {"DD-r²SCAN": 0.05}, "Marcus's_barrier_eV": {"HSE06": 0.12, "DD-r²SCAN": 0.05, "HISS": 0.11, "r²SCAN": 0.16}, "absorbed_light_that_frees_the_carrier_eV": {"HSE06": 4.72, "DD-r²SCAN": 5.92, "HISS": 5.33, "r²SCAN": 4.19}, "doubts_on_the_cross_section": "A point charge overstates the repulsion of so heavy or weakly screened a carrier.", "direct_multiphonon_cross_section_at_300_K_cm²": {"HSE06": "under 1e-24", "DD-r²SCAN": 3e-18, "HISS": "under 1e-24", "r²SCAN": "under 1e-24"}, "in_HSE06": {"coupling_eV_per_u½Å": 0.04, "coupling_taken_at": "Re_Si(-2)", "Sommerfeld_factor_at_300_K": 3.5e-05}}, "hole_capture": {"reaction": "Re_Si(-2) + h⁺ → Re_Si(-1)", "centre": "attractive", "energy_released_eV": {"HSE06": 6.16, "DD-r²SCAN": 8.31, "HISS": 7.1, "r²SCAN": 5.19}, "barrier_on_the_curves_eV": {"HSE06": "not found, as too few points count", "DD-r²SCAN": "over 2.5", "HISS": "over 2.5", "r²SCAN": "not found, as too few points count"}, "Marcus's_barrier_eV": {"HSE06": 0.98, "DD-r²SCAN": 2.21, "HISS": 1.36, "r²SCAN": 0.56}, "emitted_light_eV": {"HSE06": 3.11, "DD-r²SCAN": 4.66, "HISS": 3.65, "r²SCAN": 2.41}, "its_width_at_0_K_eV": {"HSE06": 0.52, "DD-r²SCAN": 0.53, "HISS": 0.53, "r²SCAN": 0.51}, "doubts_on_the_cross_section": "An attractive centre often captures much faster through its hydrogen-like states.", "direct_multiphonon_cross_section_at_300_K_cm²": {"DD-r²SCAN": "under 1e-24", "HISS": "under 1e-24"}, "in_HSE06": {"coupling_eV_per_u½Å": 0.017, "coupling_taken_at": "Re_Si(-2)", "Sommerfeld_factor_at_300_K": 130.0}}, "agreement_between_methods": {"the_level_lies": {"in the gap's upper half": "HSE06, DD-r²SCAN, HISS and r²SCAN"}, "the_lower_barrier_on_the_curves_is": {"the electron's": "DD-r²SCAN and HISS"}, "the_electron's_capture_is": {"not inverted": "HSE06, DD-r²SCAN, HISS and r²SCAN"}, "the_hole's_capture_is": {"inverted": "HSE06, DD-r²SCAN, HISS and r²SCAN"}, "range_of_λ_among_the_hybrids_as_percent_of_its_mean": 9}, "atoms_in_HSE06": {"orbital_that_takes_the_carrier": "By Löwdin's projections at x = 0.5 and one k-point, which can make like atoms differ, it has 36% on Re1 (mostly d), 27% on Si1 (mostly p), 13% on O1 (mostly p) and 7% on O5 (mostly p), and 1% on the half of the atoms that is furthest from the defect.", "bonds_and_near_distances_that_change_most_Å_from_-1_to_-2": ["O1–Si2 3.371 → 1.764", "Si1–O1 1.616 → 2.796", "Si1–Re1 2.912 → 2.458", "Si2–O7 1.618 → 1.751", "O2–Re1 1.923 → 2.039", "O4–Re1 2.113 → 2.027"], "columns": "atom | place at x = 0, in Å from the defect's middle | move to x = 1, in Å | moments at x = 0 and 1, in μB | Bader charges likewise", "nearest_atoms": ["Re1 | 0.00 0.00 0.00 | 0.15 -0.39 -0.05 | 3.07 2.27 | 1.83 1.86", "O1 | 0.00 -1.75 0.77 | 0.37 -0.38 -1.37 | 0.12 0.18 | -1.47 -1.31", "O2 | 0.13 1.70 0.89 | 0.14 -0.39 0.19 | 0.15 0.10 | -1.45 -1.52", "O3 | -0.72 0.96 -1.55 | -0.06 -0.18 0.25 | 0.16 0.14 | -1.46 -1.44", "O4 | 2.02 0.03 -0.61 | -0.01 0.07 -0.10 | 0.18 0.09 | -1.53 -1.52", "Si1 | -1.26 -1.95 1.77 | 0.00 0.40 -0.17 | 0.06 0.08 | 3.33 2.35", "O5 | -2.15 -0.69 2.26 | -0.18 0.03 0.21 | 0.04 0.01 | -1.69 -1.68", "O6 | -0.59 -2.50 3.13 | 0.28 0.25 -0.36 | 0.00 0.00 | -1.68 -1.68", "Si2 | 0.22 -3.71 -1.97 | 0.09 0.27 0.19 | 0.00 0.02 | 3.35 3.36", "O7 | 0.32 -4.82 -3.14 | -0.04 0.10 0.16 | 0.00 0.00 | -1.68 -1.66"]}, "curves_in_HSE06": {"columns": "x | Q in u½Å | the cell's energy in eV above its own minimum, of Re_Si(-1) | of Re_Si(-2). Brackets mark a point that the curve leaves out, as one charge's electrons are changing their state there or before it, and a dash one that wasn't obtained.", "points": ["-0.32 | -3.54 | 2.595 | (4.677)", "-0.24 | -2.66 | 1.410 | (3.554)", "-0.16 | -1.81 | 0.619 | (2.817)", "-0.10 | -1.07 | 0.201 | (2.438)", "0.00 | 0.00 | 0.000 | (2.270)", "0.10 | 1.11 | 0.165 | 2.340", "0.20 | 2.21 | 0.545 | 2.388", "0.30 | 3.32 | 0.977 | 2.359", "0.40 | 4.43 | 1.359 | 2.184", "0.50 | 5.53 | 1.665 | 1.869", "0.60 | 6.64 | 1.906 | 1.455", "0.70 | 7.75 | 2.095 | 0.994", "0.80 | 8.85 | 2.251 | 0.541", "0.90 | 9.96 | 2.421 | 0.168", "1.00 | 11.07 | 2.725 | 0.000", "1.10 | 12.14 | 3.367 | 0.252", "1.14 | 12.66 | 3.918 | 0.635", "1.20 | 13.30 | 4.903 | 1.449", "1.26 | 13.89 | (6.204) | 2.660"]}, "host_crystal": {"primitive_cell_Å": ["4.9192 0.0000 0.0000", "-2.4596 4.2602 0.0000", "0.0000 0.0000 5.4160"], "supercell_matrix": [[-2, 1, 0], [-2, -3, 0], [2, 1, 2]], "nearest_image_Å": 13, "means_over_directions_in_r²SCAN": {"optical_permittivity": 2.4, "static_permittivity": 4.5, "mean_longitudinal_optical_phonon_meV": 124}, "masses_of_one_band_and_valley_in_HSE06": {"electron": {"density_of_states": 0.49, "harmonic_mean": 0.49}, "hole": {"density_of_states": 4.2, "harmonic_mean": 3.0}}}, "notes_on_the_results": {"notes_with_values_in_HSE06_unless_they_name_another_method": ["This Re_Si(-1) lies 0.54 eV above the lowest that was found at that charge, and so is metastable. The level between the two charges' lowest states is at 6.71 eV from the valence band's edge.", "At the other charge's structure Re_Si(-1) has a lower electronic state than the one whose values are given: by 1.44 eV in HSE06 (net spin 2 μB) and 1.45 eV in r²SCAN (net spin 2 μB).", "At the other charge's structure Re_Si(-2) has a lower electronic state than the one whose values are given: by 0.22 eV in DD-r²SCAN (net spin 5 μB).", "In HSE06 and HISS the carrier changes its orbital on the defect between the minima. The curves keep to one orbital, so barriers beyond that change are less sure.", "In HSE06 and r²SCAN an atom moves by over 0.6 Å, so one straight vibration describes the change only roughly.", "In DD-r²SCAN and HISS a curve has a hump between the minima, so the straight line is a poor path, and its barriers, phonon energies and cross-sections may be far off.", "A level that involves a strongly relaxed state can depend on the cell. "]}, "run_times": ["HSE06 relaxation and search for lower electronic states in our DFT code, 4 runs (144 atoms): 23 to 48 s each on one H200.", "HSE06 in our DFT code: both charges' relaxations, the points of both curves, and the searches for lower electronic states (144 atoms): 258 s on one H200.", "HSE06 relaxation of the perfect supercell, and band edges in the primitive cell, in our DFT code (144 atoms): 15 s on one H200.", "HSE06 electron–phonon couplings with the band edges in our DFT code (144 atoms): 71 s on one H200.", "DD-r²SCAN in our DFT code: both charges' relaxations, the points of both curves, and the searches for lower electronic states (144 atoms): 427 s on one H200.", "DD-r²SCAN relaxation of the perfect supercell, and band edges in the primitive cell, in our DFT code (144 atoms): 14 s on one H200.", "HISS in our DFT code: both charges' relaxations, the points of both curves, and the searches for lower electronic states (144 atoms): 378 s on one H200.", "HISS relaxation of the perfect supercell, and band edges in the primitive cell, in our DFT code (144 atoms): 24 s on one H200.", "r²SCAN in our DFT code: both charges' relaxations, the points of both curves, and the searches for lower electronic states (144 atoms): 1,070 s on 32 vCPUs (AMD EPYC).", "r²SCAN relaxation of the perfect supercell, and band edges in the primitive cell, in our DFT code (144 atoms): 10 s on 32 vCPUs (AMD EPYC)."]}